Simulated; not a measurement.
{"property": "segregation of a dopant, solute or vacancy to a planar fault", "host": "Rh", "host_structure": "fcc", "fault": "coherent twin boundary on (1 1 1)", "guest": "Ta on a site of Rh", "series": ["Guests on sites of Rh at the coherent twin boundary on (1 1 1) in fcc Rh"], "definition": "A segregation energy is that of the cell with the guest at a site, less that with it at the reference, 8.8 Å from the fault's middle. A negative one means that the fault binds the guest.", "method": "r²SCAN, with plane waves and PAW, in a fixed periodic cell of 192 sites, in which the faults lie 18 Å apart and the guest 9.3 Å from its images. The learned potential PET-MAD, which knows no charge, relaxed 15 starts, with the guest or its neighbours pushed off each site. r²SCAN relaxed every atom, from each ideal site, keeping each start's symmetry. The plane waves faded out smoothly about a cutoff of 450 eV, with Gaussian smearing of 0.2 eV, and energies are taken to zero width. It was relaxed on 4×4×1 k-points, and its energy is on 7×7×2. The DFT code's search for lower electronic states ran on each final structure, on the coarser mesh, and included magnetic ones. PBEsol and RPBE repeated the main sites as single points on r²SCAN's structures, at 360 and 360 eV. The structures were scaled by 0.995 for PBEsol and 1.014 for RPBE, which brings the pure host to that functional's own volume. There is no spin–orbit coupling, and no vibration or temperature. Neighbours are listed out to 3.28 Å, or to 1.22 times the nearest one's distance if that is more.", "known_errors": "No segregation energy has been checked directly. The changes that they imply in an intrinsic fault's energy missed their check against four measured alloys of Cu and Ag, with 5 to 10% of solute: all fell, as measured, but the median error was 75% (8 mJ/m²), and the three of Cu fell too far. Wider or longer cells, or denser k-meshes, moved the energies of ten substitutional solutes in nonmagnetic elemental metals by 0.005 eV (5%) on average, and at most by 0.02. Larger cells weren't tried in compounds. A search with three times the starts and no symmetry changed one of 13 cases drawn at random, none of them an interstitial, by over 0.01 eV. That was Ni in TiN, by 0.06, which can leave its site in several directions. A metal's expansion is an estimate, corrected by the finer mesh's stress and a guessed stiffness, and can differ by 0.05 Å from its relaxed structure's.", "segregation_energy_on_the_site_nearest_the_fault's_middle_eV": {"r2SCAN": -0.043, "PBEsol": -0.05, "RPBE": -0.041}, "agreement": "The methods agree on the sign. They span 0.009, or 20% of their mean size.", "lowest_site_near_the_fault": {"height_ang": -2.2, "segregation_energy_eV": {"r2SCAN": -0.127, "PBEsol": -0.116, "RPBE": -0.105}}, "sites": [{"height_ang": 0.0, "segregation_energy_eV": {"r2SCAN": -0.043, "PBEsol": -0.05, "RPBE": -0.041}, "r2SCAN": {"without_the_guest": {"stacking": "hexagonal", "neighbours_ang": "6 Rh at 2.688, 6 Rh at 2.693", "bader_charge_e": -0.01}, "neighbours_ang": "6 Rh at 2.683, 6 Rh at 2.691", "move_off_the_site_ang": 0.0, "bader_charge_e": 1.61, "segregation_on_the_coarser_mesh_eV": -0.048}}, {"height_ang": -2.2, "segregation_energy_eV": {"r2SCAN": -0.127, "PBEsol": -0.116, "RPBE": -0.105}, "r2SCAN": {"without_the_guest": {"stacking": "cubic", "neighbours_ang": "3 Rh at 2.682, 6 Rh at 2.688, 3 Rh at 2.693", "bader_charge_e": 0.01}, "neighbours_ang": "9 Rh at 2.680, 3 Rh at 2.713", "move_off_the_site_ang": 0.04, "bader_charge_e": 1.62, "segregation_on_the_coarser_mesh_eV": -0.143}}, {"height_ang": -4.39, "segregation_energy_eV": {"r2SCAN": -0.003}, "r2SCAN": {"without_the_guest": {"stacking": "cubic", "neighbours_ang": "3 Rh at 2.682, 9 Rh at 2.688", "bader_charge_e": 0.0}, "neighbours_ang": "6 Rh at 2.681, 6 Rh at 2.689", "move_off_the_site_ang": 0.0, "bader_charge_e": 1.62, "segregation_on_the_coarser_mesh_eV": -0.008}}, {"height_ang": -6.58, "segregation_energy_eV": {"r2SCAN": 0.017}, "r2SCAN": {"without_the_guest": {"stacking": "cubic", "neighbours_ang": "12 Rh at 2.688", "bader_charge_e": 0.0}, "neighbours_ang": "6 Rh at 2.681, 3 Rh at 2.691, 3 Rh at 2.696", "move_off_the_site_ang": 0.0, "bader_charge_e": 1.62, "segregation_on_the_coarser_mesh_eV": 0.01}}, {"height_ang": -8.78, "role": "the reference", "stands_at_eV": 0.0, "r2SCAN": {"without_the_guest": {"stacking": "cubic", "neighbours_ang": "12 Rh at 2.688", "bader_charge_e": 0.0}, "neighbours_ang": "6 Rh at 2.681, 6 Rh at 2.693", "move_off_the_site_ang": 0.0, "bader_charge_e": 1.62}}], "change_in_the_fault's_energy_for_each_percent_of_those_sites_mJ_per_m2": {"about": "It's an estimate for dilute guests spread at random, with no segregation. One part sums the energies on the 5 atomic planes of Rh nearest the fault, and is uncertain by about 2.2, from the reference alone. The other is from the fault's own stress, as each per cent changes the lattice by +0.084%, taken as alike along all axes.", "r2SCAN": -8.4, "its_parts": {"from_the_sites": -7.8, "from_the_lattice": -0.6}}, "relaxation_volume_at_the_reference_from_the_cell's_pressure_r2SCAN_ang3": 3.5, "clean_fault_r2SCAN": {"energy_mJ_per_m2": 118, "expansion_along_the_normal_ang": 0.0, "volume_for_each_site_ang3": 13.73}, "perfect_crystal_r2SCAN": {"space_group": "Fm-3m (225)", "unstrained_cell_to_which_the_indices_refer": {"a_ang": 3.801, "b_ang": 3.801, "c_ang": 3.801, "alpha": 90.0, "beta": 90.0, "gamma": 90.0}, "bulk_modulus_at_fixed_shape_and_sites_GPa": 281}, "structures_r2SCAN": {"about": "The atoms are those nearest the guest, in Å from it, with z along the fault's normal.", "cell_ang": [[8.063, -4.655, 0.0], [0.0, 9.311, 0.0], [0.0, 0.0, 35.118]], "at_a_height_of_0.0_ang": ["Ta 0.000 0.000 0.000", "Rh -1.341 0.774 -2.191", "Rh -1.341 0.774 2.191", "Rh 0.000 -1.549 -2.191", "Rh 0.000 -1.549 2.191", "Rh 1.341 0.774 -2.191", "Rh 1.341 0.774 2.191", "Rh 1.343 2.333 0.000", "Rh 2.691 -0.004 0.000", "Rh -1.349 -2.329 0.000", "Rh 1.349 -2.329 0.000", "Rh -2.691 -0.004 0.000", "Rh -1.343 2.333 0.000", "Rh -2.689 -1.553 -2.204", "Rh -2.689 -1.553 2.204", "Rh 2.689 -1.553 -2.204", "Rh 2.689 -1.553 2.204", "Rh 0.000 3.106 -2.204", "Rh 0.000 3.106 2.204", "Rh -1.343 -0.775 -4.388", "Rh -1.343 -0.775 4.388", "Rh 0.000 1.550 -4.388", "Rh 0.000 1.550 4.388", "Rh 1.343 -0.775 -4.388", "Rh 1.343 -0.775 4.388", "Rh 4.030 2.327 0.000", "Rh 0.000 -4.654 0.000", "Rh -4.030 2.327 0.000", "Rh 4.031 0.778 -2.205", "Rh 4.031 0.778 2.205"], "at_the_reference": ["Ta 0.000 0.000 0.000", "Rh 1.341 2.322 0.000", "Rh 2.681 0.000 0.000", "Rh -1.341 -2.322 0.000", "Rh 1.341 -2.322 0.000", "Rh -2.681 0.000 0.000", "Rh -1.341 2.322 0.000", "Rh 1.344 0.776 -2.201", "Rh -1.344 -0.776 2.201", "Rh 1.344 -0.776 2.201", "Rh 0.000 -1.552 -2.201", "Rh 0.000 1.552 2.201", "Rh -1.344 0.776 -2.201", "Rh 2.688 1.552 2.197", "Rh -2.688 -1.552 -2.197", "Rh 0.000 -3.104 2.197", "Rh 2.688 -1.552 -2.197", "Rh -2.688 1.552 2.197", "Rh 0.000 3.104 -2.197", "Rh 4.032 2.328 0.000", "Rh 0.000 4.655 0.000", "Rh 4.032 -2.328 0.000", "Rh 2.691 -3.103 2.199", "Rh 1.342 -3.883 -2.199", "Rh -1.342 3.883 2.199", "Rh -2.691 3.103 -2.199", "Rh 1.342 0.775 4.397", "Rh -1.342 -0.775 -4.397", "Rh 0.000 -1.550 4.397", "Rh 1.342 -0.775 -4.397"]}, "run_times": ["r²SCAN relaxation of the perfect crystal, in the DFT code (1 atoms): 13 s on 8 vCPUs (AMD EPYC).", "r²SCAN relaxation of a fault, with single points of it and of the perfect crystal, in the DFT code (16 atoms): 461 s on 16 vCPUs (AMD EPYC).", "a search of a guest's sites and forms on the learned potential PET-MAD (192 atoms): 62 s on 16 vCPUs (Intel Xeon).", "r²SCAN runs of the wide cell without a guest, in the DFT code, 2 runs (192 atoms): 378 to 958 s each on 16 vCPUs (AMD EPYC, Intel Xeon).", "r²SCAN relaxation and single point of a guest at one site, in the DFT code, 5 runs (192 atoms): 1,427 to 5,538 s each on 32 vCPUs (AMD EPYC, AMD EPYC 9755, Intel Xeon).", "PBEsol search for the perfect crystal's volume, in the DFT code (1 atoms): 7 s on 8 vCPUs (AMD EPYC).", "PBEsol single points on r²SCAN's structures, in the DFT code, 3 runs (192 atoms): 1,012 to 2,406 s each on 16 vCPUs (AMD EPYC, Intel Xeon 6975P-C, Intel Xeon Platinum 8259CL).", "RPBE search for the perfect crystal's volume, in the DFT code (1 atoms): 8 s on 8 vCPUs (AMD EPYC).", "RPBE single points on r²SCAN's structures, in the DFT code, 3 runs (192 atoms): 886 to 4,850 s each on 16 vCPUs (AMD EPYC, Intel Xeon, Intel Xeon Platinum 8375C)."]}